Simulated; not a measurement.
{"formula": "CaVO3", "space_group": "P-1", "property": "dielectric response", "method": {"name": "PBEsol+U (U = 2.4 eV on V) perturbation theory, at 0 K, in its magnetic order", "program": "dft", "known_error": "In our tests of PBEsol on magnetic insulators, nearly all with a U, the electronic permittivity was typically 17% above the measured one (17 crystals, whose mean errors ran from 5 to 40%), and the static one typically 15% off, mostly too high, and at worst by about 43% (19, many measured at room temperature)."}, "notes": ["The remaining notes are on the crystal's structure and ground state.", "r²SCAN+U can choose the wrong magnetic order, or give one to a crystal that really has none.", "A U can give moments to a compound with one d electron that really has none, as it does the metal SrVO₃, and VO₂, whose ions really pair."], "caution": "Some of these results are doubtful; see the notes after them.", "structure": {"cell": {"a": 5.226, "b": 5.306, "c": 5.38, "alpha": 119.33, "beta": 119.14, "gamma": 90.13}, "sites": [["Ca", "2i", 0.2472, 0.7602, 0.5033], ["V", "1a", 0, 0, 0], ["V", "1e", 0.5, 0.5, 0], ["O", "2i", 0.2311, 0.2106, 0.4999], ["O", "2i", 0.2317, 0.3303, 0.048], ["O", "2i", 0.2857, 0.7992, 0.9842]], "relaxed_in": "r²SCAN+U (U = 1 eV on V)", "starting_structure": "a calculated one from the Alexandria database"}, "values": {"static_permittivity": null, "electronic_permittivity": null, "ionic_permittivity": null, "refractive_index": null, "principal_refractive_indices": null, "birefringence": null, "reflectance_below_the_gap": null, "electronic_polarisability_Å3_per_formula_unit": null, "static_permittivity_tensor": null, "electronic_permittivity_tensor": null, "born_charges_e": null, "infrared_active_frequencies_cm-1": null, "permittivity_that_each_adds": null, "other_optical_frequencies_cm-1": null, "highest_polar_longitudinal_frequency_cm-1": null}, "ground_state": {"method": "r²SCAN+U", "program": "dft", "energy_above_hull_meV_per_atom": 11, "magnetic_order": "antiferromagnetic"}, "notes_on_the_results": {"notes": ["In r²SCAN+U the gap is under 0.3 eV, so the crystal was relaxed again in PBEsol+U, with a U of 2.4 eV on V. These results are for that crystal, and the structure that is given is the one from which it began. The new cell is 1.1% smaller, and its gap on the k-mesh is 0.18 eV.", "The numbers that follow are only as calculated, and are too unsure to count as results. In PBEsol+U the least direct gap is only 0.26 eV, under our limit of 0.3 eV, below which the response to a field may not be converged.", "The k-mesh may be coarse for the vibrations. It wasn't refined further, since a small error in their forces would change the static permittivity by under 4%.", "Electronic permittivity ε∞, with the ions held: principal values of 7.80, 9.51 and 9.90, with a mean of 9.07. Well below the gap and above the vibrations, the mean gives a refractive index of 3.011, and the birefringence is 0.353. The least direct gap is only 0.26 eV in PBEsol+U, whose gaps are usually too narrow, so the electronic permittivity and the figures that grow with it may be too large. In our tests r²SCAN's ε∞ was 7% above measurement in GaAs, but 29% in Cu₂O, whose band edge has d states.", "Born charges in e, as means over directions: Ca +2.52, V1 +6.58 (principal values +5.13, +6.08 and +8.54), V2 +6.53 (principal values +5.17, +5.96 and +8.46), O1 −2.82 (principal values −4.98, −1.83 and −1.64), O2 −3.13 (principal values −5.66, −2.07 and −1.65), O3 −3.13 (principal values −5.70, −1.97 and −1.71).", "Static permittivity, with the ions free and the cell held: principal values of 32.5, 53.4 and 81.9, with a mean of 55.9. Of the 46.9 that the ions add to the mean permittivity, 14.5 comes from the vibration at 145 cm⁻¹ (kinetic energy 55% Ca and 43% O), 5.86 from that at 315 cm⁻¹ (54% O and 44% V) and 5.60 from that at 211 cm⁻¹ (47% V, 36% O and 17% Ca). The polar vibrations' mean frequency, weighted by what each adds and taken over inverse squares, is 195 cm⁻¹.", "Optical vibrations at Γ, without the longitudinal shift, run from 76 to 777 cm⁻¹, and number 27. The lowest optical vibration's kinetic energy is 92% O, and the highest one's 100% O. With the field that a long polar wave brings, the polar vibrations reach 739 cm⁻¹ at most, so the highest frequency is still the 777 of one that isn't polar.", "The remaining notes are on the crystal's structure and ground state.", "The crystal lies 11 meV per atom above another structure of this formula, one from the Materials Project in space group P2_1/c."]}, "run_times": {"this_property": ["PBEsol+U single point, 4 runs (20 atoms, spin-polarised): from 9 s (24 k-points, light settings) to 17 s (36 k-points) on 4 vCPUs (Intel Xeon), summing to 55 s.", "PBEsol+U single point (20 atoms, 192 k-points, spin-polarised): 12 s on 16 vCPUs (AMD EPYC).", "PBEsol+U search for the lowest filling of the orbitals, 2 runs (20 atoms, 12 k-points, spin-polarised, light settings): 7 to 63 s each on 4 vCPUs (Intel Xeon).", "PBEsol+U relaxation, 2 runs (20 atoms, spin-polarised): 22 s (192 k-points, 2 steps) and 32 s (90 k-points, 9 steps) on 16 vCPUs (AMD EPYC).", "PBEsol+U single point with band energies, 2 runs (20 atoms, 192 k-points, spin-polarised): 20 s (bands at 285 k-points) and 28 s (bands at 81 k-points) on 16 vCPUs (AMD EPYC).", "PBEsol+U DFPT Γ-point phonons, permittivity and Born charges with their ground state (20 atoms, 192 k-points, 500-point k-mesh for the density and further k-points of its own for the field's response, spin-polarised): 9.2 min on 32 vCPUs (AMD EPYC).", "Together these used 5.5 vCPU-hours."]}}